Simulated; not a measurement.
{"formula": "Y5Ni", "space_group": "C2/m", "property": "electric field gradients and quadrupole couplings", "method": {"name": "r²SCAN", "program": "our DFT code", "known_error": "In our tests on 74 crystals, none a known magnet or with a U, 83 quadrupole couplings lay typically 10% from the measured ones, but small ones can be far off, and in four salts with nearly degenerate d orbitals Fe's Mössbauer splittings were mostly 1.6 to 3 times too large."}, "notes": ["The gradients are for atoms at rest. Vzz is the tensor's principal value of largest size. A coupling is the size of eQVzz/h, for the isotope's tabulated quadrupole moment Q (Stone, IAEA, INDC(NDS)-0833, 2021). A site's number counts its element's sites in the structure's order.", "The gradient at Ni is less sure than the known error says. In our repeats of gradients over 0.3 × 10²¹ V/m² that passed our other checks, our DFT code's and VASP's sizes differed by over a quarter at 17 of 48 sites of Ni and 12 of 44 of Ir, against 4% of all others.", "The gradients are those of the magnetic state, whose order, uneven filling of the orbitals or slight distortion can give a site a gradient or an asymmetry that the structure's symmetry forbids. Where it makes a site's atoms differ, the largest is given. An NQR line leaves out the hyperfine field of that order, which would split it."], "caution": "Some of these results are doubtful; see the notes after them.", "values": {"sites": {"Y1": {"Vzz_1e21_V_per_m2": 3.9, "asymmetry": 0.23}, "Y2": {"Vzz_1e21_V_per_m2": -1.79, "asymmetry": 0.99}, "Y3": {"Vzz_1e21_V_per_m2": 7.65, "asymmetry": 0.17}, "Ni": {"Vzz_1e21_V_per_m2": 3.65, "asymmetry": 0.4, "Vzz_axis": "at 40° to its shortest bond (to Y)", "isotope": "61Ni", "quadrupole_coupling_size_MHz": 14.3, "highest_NQR_line_MHz": 7.33}}}, "structure": {"cell": {"a": 12.181, "b": 3.58, "c": 8.573, "beta": 112.38}, "sites": [["Y", "2a", 0, 0, 0], ["Y", "4i", 0.3304, 0, 0.2105], ["Y", "4i", 0.3735, 0, 0.6206], ["Ni", "2c", 0, 0, 0.5]], "relaxed_in": "r²SCAN", "starting_structure": "a calculated one from the Alexandria database"}, "ground_state": {"method": "r²SCAN", "program": "our DFT code", "energy_above_hull_meV_per_atom": 90, "magnetic_order": "antiferromagnetic", "kind_of_order_is_decided_in_this_method": false}, "notes_on_the_results": {"notes": ["By Löwdin's projections, Ni's d orbitals hold 8.85 electrons, and dxy + dx²−y² − (dxz + dyz)/2 − dz² is +0.04, with z along the axis of Vzz. These counts move charge from anions to cations, so they compare only between sites with like neighbours, and to about 0.03 electron. A positive imbalance makes Vzz more positive, but uneven p orbitals, which aren't counted, often outweigh it.", "At Y1, Y2 and Y3, a coarser mesh of k-points may change the gradient by up to a quarter, or by 0.04 × 10²¹ V/m² where it is small.", "Where the asymmetry is near 1, Vzz's sign and axis say little.", "The remaining notes are on the crystal's structure and ground state.", "The magnetic order is undecided, since the lowest states are too close to rank with confidence. DFT often gives a metal weak moments that the real one lacks, so this one's may not be real."]}, "run_times": {"this_property": ["Our DFT code, r²SCAN single point with electric field gradients, 2 runs (12 atoms, spin-polarised): 1.7 min (270 k-points) and 4.6 min (594 k-points) on 16 vCPUs (AMD EPYC).", "Our DFT code, r²SCAN single point (12 atoms, 288 k-points, spin-polarised): 3.3 min on 16 vCPUs (AMD EPYC).", "Together these used 2.6 vCPU-hours."]}}